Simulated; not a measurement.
{"formula": "C11H15AgCl2N2O6S", "space_group": "P2_1", "property": "electric field gradients and quadrupole couplings", "method": {"name": "r²SCAN+rVV10", "program": "dft", "known_error": "In our tests on 74 crystals, 83 quadrupole couplings of various elements lay typically 10% from the measured ones, and within 25% four times in five, though small ones can be far off."}, "notes": ["The gradients are for atoms at rest. Vzz is the tensor's principal value of largest size. A coupling is the size of eQVzz/h, for the isotope's tabulated quadrupole moment Q (Stone, IAEA, INDC(NDS)-0833, 2021). A site's number counts its element's sites in the structure's order.", "Our tests had no ²H, and no ¹⁴N in a molecule. Where water or a CH₃, NH₃ or NH₄ group turns, a measured coupling is an average, and can be far smaller.", "The remaining notes are on the crystal's structure and ground state.", "r²SCAN+rVV10 puts Cu's and Ag's filled d levels too high, so such a compound's gap is typically 0.6 to 1.1 eV too narrow, and can close."], "caution": "Some of these results are doubtful; see the notes after them.", "structure": {"cell": {"a": 9.124, "b": 7.416, "c": 11.723, "beta": 98.84}, "sites": [["Ag", "2a", 0.1484, 0.0232, 0.2686], ["C", "2a", 0.3121, 0.8827, 0.0804], ["C", "2a", 0.3518, 0.6351, 0.3789], ["C", "2a", 0.3757, 0.5253, 0.2852], ["C", "2a", 0.3584, 0.0356, 0.6585], ["C", "2a", 0.3808, 0.1469, 0.5665], ["C", "2a", 0.4011, 0.4309, 0.8177], ["C", "2a", 0.425, 0.8119, 0.0274], ["C", "2a", 0.4289, 0.3358, 0.9211], ["C", "2a", 0.4787, 0.695, 0.4527], ["C", "2a", 0.4797, 0.995, 0.2307], ["C", "2a", 0.4836, 0.977, 0.7327], ["O", "2a", 0.0503, 0.4785, 0.6395], ["O", "2a", 0.041, 0.6263, 0.8999], ["O", "2a", 0.0887, 0.2753, 0.9316], ["O", "2a", 0.103, 0.132, 0.715], ["O", "2a", 0.1042, 0.8853, 0.5803], ["O", "2a", 0.2111, 0.8449, 0.7836], ["N", "2a", 0.2143, 0.6873, 0.3945], ["N", "2a", 0.3383, 0.9715, 0.1811], ["H", "2a", 0.0104, 0.479, 0.5575], ["H", "2a", 0.108, 0.6909, 0.8569], ["H", "2a", 0.0364, 0.2148, 0.9881], ["H", "2a", 0.0744, 0.5001, 0.9122], ["H", "2a", 0.0825, 0.2001, 0.8631], ["H", "2a", 0.0785, 0.3528, 0.6555], ["H", "2a", 0.1246, 0.6272, 0.3483], ["H", "2a", 0.198, 0.7439, 0.4704], ["H", "2a", 0.1968, 0.8666, 0.0425], ["H", "2a", 0.2894, 0.4554, 0.774], ["H", "2a", 0.3372, 0.283, 0.9598], ["H", "2a", 0.3966, 0.7386, 0.9473], ["H", "2a", 0.4658, 0.7837, 0.5241], ["H", "2a", 0.4965, 0.0672, 0.3121], ["H", "2a", 0.4694, 0.8929, 0.8055], ["S", "2a", 0.1809, 0.9677, 0.6863], ["Cl", "2a", 0.2236, 0.4488, 0.1907], ["Cl", "2a", 0.2311, 0.235, 0.474]], "relaxed_in": "r²SCAN+rVV10", "starting_structure": "a measured one from the Crystallography Open Database"}, "values": {"sites": {"Ag": {"Vzz_1e21_V_per_m2": -16.9, "asymmetry": 0.64}, "C1": {"Vzz_1e21_V_per_m2": 3.06, "asymmetry": 0.84}, "C2": {"Vzz_1e21_V_per_m2": 2.47, "asymmetry": 0.83}, "C3": {"Vzz_1e21_V_per_m2": 3.38, "asymmetry": 0.55}, "C4": {"Vzz_1e21_V_per_m2": -0.97, "asymmetry": 0.91}, "C5": {"Vzz_1e21_V_per_m2": -3.21, "asymmetry": 0.75}, "C6": {"Vzz_1e21_V_per_m2": 3.12, "asymmetry": 0.07}, "C7": {"Vzz_1e21_V_per_m2": 3.14, "asymmetry": 0.06}, "C8": {"Vzz_1e21_V_per_m2": 4.2, "asymmetry": 0.1}, "C9": {"Vzz_1e21_V_per_m2": 1.17, "asymmetry": 0.24}, "C10": {"Vzz_1e21_V_per_m2": 2.77, "asymmetry": 0.86}, "C11": {"Vzz_1e21_V_per_m2": 2.78, "asymmetry": 0.27}, "O1": {"Vzz_1e21_V_per_m2": -12.2, "asymmetry": 0.89, "isotope": "17O", "quadrupole_coupling_size_MHz": 7.57, "highest_NQR_line_MHz": 2.04}, "O2": {"Vzz_1e21_V_per_m2": -11.6, "asymmetry": 0.96, "isotope": "17O", "quadrupole_coupling_size_MHz": 7.19, "highest_NQR_line_MHz": 1.91}, "O3": {"Vzz_1e21_V_per_m2": -13.5, "asymmetry": 0.81, "isotope": "17O", "quadrupole_coupling_size_MHz": 8.34, "highest_NQR_line_MHz": 2.28}, "O4": {"Vzz_1e21_V_per_m2": 12.8, "asymmetry": 0.17, "isotope": "17O", "quadrupole_coupling_size_MHz": 7.91, "highest_NQR_line_MHz": 2.36}, "O5": {"Vzz_1e21_V_per_m2": 12.4, "asymmetry": 0.14, "isotope": "17O", "quadrupole_coupling_size_MHz": 7.7, "highest_NQR_line_MHz": 2.3}, "O6": {"Vzz_1e21_V_per_m2": 12.4, "asymmetry": 0.16, "isotope": "17O", "quadrupole_coupling_size_MHz": 7.68, "highest_NQR_line_MHz": 2.29}, "N1": {"Vzz_1e21_V_per_m2": -7.59, "asymmetry": 0.35, "isotope": "14N", "quadrupole_coupling_size_MHz": 3.75, "highest_NQR_line_MHz": 3.15}, "N2": {"Vzz_1e21_V_per_m2": -6.72, "asymmetry": 0.23, "isotope": "14N", "quadrupole_coupling_size_MHz": 3.32, "highest_NQR_line_MHz": 2.68}, "H1": {"Vzz_1e21_V_per_m2": 3.78, "asymmetry": 0.1, "isotope": "2H", "quadrupole_coupling_size_MHz": 0.261, "highest_NQR_line_MHz": 0.203}, "H2": {"Vzz_1e21_V_per_m2": 3.65, "asymmetry": 0.1, "isotope": "2H", "quadrupole_coupling_size_MHz": 0.252, "highest_NQR_line_MHz": 0.195}, "H3": {"Vzz_1e21_V_per_m2": 3.28, "asymmetry": 0.14, "isotope": "2H", "quadrupole_coupling_size_MHz": 0.227, "highest_NQR_line_MHz": 0.178}, "H4": {"Vzz_1e21_V_per_m2": 3.07, "asymmetry": 0.13, "isotope": "2H", "quadrupole_coupling_size_MHz": 0.212, "highest_NQR_line_MHz": 0.166}, "H5": {"Vzz_1e21_V_per_m2": 3.82, "asymmetry": 0.11, "isotope": "2H", "quadrupole_coupling_size_MHz": 0.264, "highest_NQR_line_MHz": 0.205}, "H6": {"Vzz_1e21_V_per_m2": 3.54, "asymmetry": 0.11, "isotope": "2H", "quadrupole_coupling_size_MHz": 0.245, "highest_NQR_line_MHz": 0.19}, "H7": {"Vzz_1e21_V_per_m2": 3.45, "asymmetry": 0.17, "isotope": "2H", "quadrupole_coupling_size_MHz": 0.238, "highest_NQR_line_MHz": 0.189}, "H8": {"Vzz_1e21_V_per_m2": 3.3, "asymmetry": 0.19, "isotope": "2H", "quadrupole_coupling_size_MHz": 0.228, "highest_NQR_line_MHz": 0.182}, "H9": {"Vzz_1e21_V_per_m2": 2.8, "asymmetry": 0.08, "isotope": "2H", "quadrupole_coupling_size_MHz": 0.194, "highest_NQR_line_MHz": 0.149}, "H10": {"Vzz_1e21_V_per_m2": 2.83, "asymmetry": 0.05, "isotope": "2H", "quadrupole_coupling_size_MHz": 0.195, "highest_NQR_line_MHz": 0.149}, "H11": {"Vzz_1e21_V_per_m2": 2.71, "asymmetry": 0.03, "isotope": "2H", "quadrupole_coupling_size_MHz": 0.187, "highest_NQR_line_MHz": 0.142}, "H12": {"Vzz_1e21_V_per_m2": 2.87, "asymmetry": 0.06, "isotope": "2H", "quadrupole_coupling_size_MHz": 0.198, "highest_NQR_line_MHz": 0.152}, "H13": {"Vzz_1e21_V_per_m2": 2.84, "asymmetry": 0.09, "isotope": "2H", "quadrupole_coupling_size_MHz": 0.196, "highest_NQR_line_MHz": 0.152}, "H14": {"Vzz_1e21_V_per_m2": 2.83, "asymmetry": 0.08, "isotope": "2H", "quadrupole_coupling_size_MHz": 0.196, "highest_NQR_line_MHz": 0.151}, "H15": {"Vzz_1e21_V_per_m2": 2.88, "asymmetry": 0.05, "isotope": "2H", "quadrupole_coupling_size_MHz": 0.199, "highest_NQR_line_MHz": 0.152}, "S": {"Vzz_1e21_V_per_m2": 0.98, "asymmetry": 0.61, "isotope": "33S", "quadrupole_coupling_size_MHz": 1.64, "highest_NQR_line_MHz": 0.867}, "Cl1": {"Vzz_1e21_V_per_m2": 35.0, "asymmetry": 0.13, "Vzz_axis": "towards a neighbouring C", "isotope": "35Cl", "quadrupole_coupling_size_MHz": 69.2, "highest_NQR_line_MHz": 34.7}, "Cl2": {"Vzz_1e21_V_per_m2": 35.0, "asymmetry": 0.23, "Vzz_axis": "towards a neighbouring C", "isotope": "35Cl", "quadrupole_coupling_size_MHz": 69.1, "highest_NQR_line_MHz": 34.9}}}, "ground_state": {"method": "r²SCAN+rVV10", "program": "dft", "energy_above_hull_meV_per_atom": 237, "magnetic_order": "none"}, "notes_on_the_results": {"notes": ["By Löwdin's projections, Cl1's p orbital along the axis of Vzz holds 1.27 electrons, and the two across it 1.93 each on average; Cl2's p orbital along the axis of Vzz holds 1.27 electrons, and the two across it 1.92 each on average. These counts move charge from anions to cations, so they compare only between sites with like neighbours, and to about 0.03 electron. In our tests such counts followed large changes of a gradient, but not always those of about 10%.", "Where the asymmetry is near 1, Vzz's sign and axis say little.", "The remaining notes are on the crystal's structure and ground state.", "Its volume ends 10% smaller than in the measured structure from which it began. The calculation leaves out thermal and zero-point expansion."]}, "run_times": {"this_property": ["r²SCAN+rVV10 single point with electric field gradients (76 atoms, 60 k-points): 22 s on 16 vCPUs (AMD EPYC).", "r²SCAN+rVV10 single point (76 atoms, 60 k-points): 77 s on 16 vCPUs (Intel Xeon).", "Together these used 26 vCPU-minutes."]}}